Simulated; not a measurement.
{"series": "SiH2I2* → SiHI2* + H* on TaSi₂(10-12)", "what_changes": "the layer that covers the face", "about": "These values are gathered from the members' own records, and the series may have further members that aren't given here. A pair of members is compared in the methods that have both. The methods disagree on it if two put it in opposite orders, each by more than any stated margin, and it's otherwise too close to tell if one is within that margin. Signs are counted likewise. A percentage is null where the mean size is within the margin. Agreement between methods doesn't show that they're right.", "quantities": [{"quantity": "the top above the free molecule, in eV", "methods_and_checks": ["Plane-wave PAW DFT. rev-vdW-DF2 made the structures and vibrations, from starts that learned potentials proposed, and r²SCAN+rVV10, optB88-vdW and RPBE are single points on those structures. optB88-vdW is close kin to rev-vdW-DF2, so their agreement shows little. RPBE has no dispersion, so it binds large fragments too weakly, to the slab and to each other. A star marks what is adsorbed. Energies are electronic, with no zero-point energy unless they say so. PET-MAD ran with D3 dispersion. A covered cell keeps its whole layer, and no barrier to getting through that is counted. Against 15 barriers of small molecules on Ru, Rh, Ir and NiAl, derived from measurements (three are those of functionals that match molecular beams, one of them RPBE), the mean absolute error was 0.41 eV (46% of the mean size) in rev-vdW-DF2, 0.50 (55%) in r²SCAN+rVV10, 0.35 (39%) in optB88-vdW and 0.16 (18%) in RPBE. On average rev-vdW-DF2 put the 7 from the gas 0.56 eV (77%) too low, the 5 splittings on the surface 0.29 eV (31%) too low and the 3 recombinations 0.28 eV (22%) too high. In rev-vdW-DF2, 29 differences between them of over 0.2 eV (0.87 on average) were 58% off, and 86% had the right sign. So rev-vdW-DF2 missed our pass mark (0.2 eV and 25%, with differences under 50% off and 85% right in sign). RPBE met it. Trends between faces are barely tested. No measured case had a halogen, a precursor or a large ligand, or was on Mo or a silicide. That check is of clean faces. Among spectators only two values were checked, water's binding among O on Ru and CO's barrier to burning among O on Rh (with 0.44 of a layer, against the measured 0.5), and the mean absolute error was 0.18 eV (20% of the mean size) in rev-vdW-DF2, 0.33 (37%) in r²SCAN+rVV10, 0.18 (21%) in optB88-vdW and 0.27 (30%) in RPBE. These are too few for a pass."], "members": [{"member": "none", "note": "In DFT a rough band between a minimum of the reactants and one of the products showed no saddle above both, so the top is the highest minimum on it.", "rev-vdW-DF2": -1.14, "r²SCAN+rVV10": -1.14, "optB88-vdW": -0.99, "RPBE": -0.07}, {"member": "N(CH3)2*, 6 in the cell, or 3.9 a nm²", "note": "On the lowest proposed path DFT found no saddle, and its start relaxed straight to the products. Its own record lists doubts. ", "r²SCAN+rVV10": 0.15, "optB88-vdW": 0.25, "RPBE": 1.97}, {"member": "I*, 10 in the cell, or 6.5 a nm²", "note": "Its own record lists doubts.", "r²SCAN+rVV10": 1.94, "optB88-vdW": 1.74, "RPBE": 3.54}, {"member": "Br*, 12 in the cell, or 7.9 a nm²", "note": "On the lowest proposed path DFT found no saddle, and its start relaxed straight to the products. Its own record lists doubts. ", "rev-vdW-DF2": 1.63, "r²SCAN+rVV10": 1.89, "optB88-vdW": 1.79, "RPBE": 3.67}, {"member": "CH3*, 12 in the cell, or 7.9 a nm²", "note": "The saddle's mode hardly changes the reacting Si–H distance, so it's mainly another motion, such as a turn, a slide or an approach to the slab. Its own record lists doubts. ", "rev-vdW-DF2": 0.22, "r²SCAN+rVV10": 0.07, "optB88-vdW": 0.17, "RPBE": 1.74}, {"member": "CH3O*, 12 in the cell, or 7.9 a nm²", "note": "Its own record lists doubts. ", "r²SCAN+rVV10": -0.02, "optB88-vdW": 0.08, "RPBE": 2.26}, {"member": "Cl*, 14 in the cell, or 9.2 a nm²", "note": "Its own record lists doubts. ", "r²SCAN+rVV10": 1.95, "optB88-vdW": 1.52, "RPBE": 3.24}, {"member": "Si*, 18 in the cell, or 11.8 a nm²", "note": "Its own record lists doubts.", "r²SCAN+rVV10": -0.25, "optB88-vdW": -0.3, "RPBE": 0.68}, {"member": "F*, 24 in the cell, or 15.7 a nm²", "note": "Its own record lists doubts. ", "r²SCAN+rVV10": 0.64, "optB88-vdW": 0.47, "RPBE": 1.84}]}]}